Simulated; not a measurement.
{"film": "amorphous In–Ga–Zn oxide (In:Ga:Zn = 1:1:2)", "defect": "an oxygen vacancy", "method": "Plane-wave PAW DFT in VASP 6.6.1, with the potentials In_d, Ga_d_GW, Zn, O and H, at 450 eV, in a periodic amorphous cell of about 72 metal atoms, made self-consistent at the one k-point (¼, ¼, ¼). Each run begins with a rough one in PBEsol, which in a charged cell gives a BRMIX warning, as it starts from neutral atoms. Every run is a single point at a structure that r²SCAN relaxed in our DFT code, in a cell that a learned potential had quenched. A defect's structure is a minimum from a search about one site. It needn't be the lowest there, nor its charge the stable one. The cell has one defect for about 100 O, and a uniform background cancels any charge. Its O are matched to the perfect film's by the least movement, which also names any vacant site, and a distance from the defect is from the nearest of that site and its H. r²SCAN and LAK are meta-GGAs, and HSE06 is a screened hybrid. A shift is a core electron's binding energy, as XPS sees it, less its element's mean in the perfect cell. An initial-state shift has no hole, and is that of the depth of r²SCAN's 1s level, for the metals too. A shift with the hole comes from the cost in total energy of taking an electron from one atom's O 1s, In 3d, Ga 2p or Zn 2p shell and out of the cell, while the valence electrons relax, without spin, and the atoms and the other core electrons are held. That cost less the 1s level's depth is set against its mean over eight O, or two atoms of that metal, drawn at random from the perfect cell, and the difference is added to the initial-state shift. A defect's cell is aligned with the perfect one on the levels of the half of the atoms that lie furthest from the defect. The atoms described are any hydroxyl's O, the nearest metal to any H on metal and, where electrons are trapped, the nearby metal or pair of metals whose spheres gain most s electrons in r²SCAN. Beside an H, those must also match the metals that hold the electrons in our DFT code. If that leaves no O or no metal, the most changed one is added, which is that within 4 Å whose 1s level the defect moves most, up or down. In, Ga and Zn count as bonded to O within 2.65, 2.35 and 2.5 Å, and to H within 2.45, 2.2 and 2.25, and H to O within 1.3.", "film's_making": "The film is modelled by 8 cubic, periodic and stoichiometric cells of 162 atoms, with no surface and no hydrogen of their own. A learned potential cooled each from a melt, at 30 K/ps from 1,900 to 700 K, at no pressure. Most compositions were cooled more slowly, but those like this one then tend to crystallise. r²SCAN relaxed the cells to zero pressure, though a cube keeps a shear stress of about 1 GPa, and aged them: it put a vacancy (neutral, and +2) or a proton at each O, or a hydride beside each metal atom, relaxed, undid that and relaxed again, and kept any form that was over 0.04 eV lower with no O–O or metal–metal bond. A wider search can still find lower ones. A sputtered or ALD film isn't made so, and its structure may differ.", "known_errors": "An initial-state shift can have the wrong sign beside a defect: in our first 450 or so defects, r²SCAN's hole added 0.4 to 1.0 eV at a hydroxyl, and took 0.3 to 1.0 eV from a metal with trapped electrons, 0.2 ± 0.1 from a hydride's metal and 0.1 ± 0.2 from an O beside a vacancy. Beside a charged defect that was alone, with no free carriers, the shifts would be roughly 0.2 eV higher for each positive charge and lower for each negative one, which can be 100% of them, and that isn't added. The few drawn atoms leave the zero of the shifts with a hole unsure by about 0.04 eV, or 8% of a shift of 0.5 eV. In five defects' cells, a cutoff of 600 eV or four k-points moved r²SCAN's shifts by at most 0.01 eV, or 2% of their mean size. Between gases, such shifts were within about 5% of those of PySCF with all electrons, though each metal had only two or three gases. No larger cell was tried, and no second code has repeated a film.", "lab_check": "Against hydroxyls' measured O 1s shifts in eight crystalline hydroxides and oxyhydroxides, r²SCAN's were 14% (0.16 eV) off on average, mostly too small, which passes our bar of 25%. LAK's and HSE06's were 12% off. In amorphous InGaZnO₄, ZnGa₂O₄ and ZnAl₂O₄, seven separations of O 1s from a metal's line, less the same in that metal's own oxide, were 92% (0.23 eV) off in r²SCAN, which misses that bar, though the sources themselves scatter by 0.1 to 0.3 eV. The shifts of metal–metal bonds in GaSe and InSe had the right sign and were 33% too small, but are too few for a test. No shift at a vacancy or a hydride was checked.", "series": "XPS shifts: oxygen vacancies in amorphous In–Ga–Zn oxide (In:Ga:Zn = 1:1:2)", "cell": {"name": "cell 5, site 159", "atoms_with_no_defect": "In18 Ga18 Zn36 O90", "side_Å": 12.83, "film's_density_g/cm³": 5.67}, "charge": "+2", "metals_about_the_vacant_site_in_the_perfect_film": "Zn4", "atoms_within_4_Å_of_the_defect_or_described_below,_by_their_numbers_in_this_cell,_xyz_in_Å": "the vacant site: 0.00 0.00 0.00; O 130: -1.60 -0.68 -1.12; Zn 43: 0.00 -1.40 -1.76; Zn 63: 2.17 -0.18 1.19; Zn 57: -2.46 -0.61 0.55; O 76: 3.04 -0.33 -0.48; O 137: 1.62 -1.92 1.96; O 98: 1.80 1.36 2.26; O 152: -1.86 -1.86 1.91; O 88: 0.80 -0.27 -3.22; Ga 35: -0.15 -2.60 2.10; O 114: 1.47 -2.68 -1.39; O 105: -2.81 0.87 1.74; O 87: 1.36 2.86 -1.37; O 97: -2.01 2.84 -0.56; Ga 34: -2.23 2.58 1.25; Zn 39: -0.51 3.24 -1.60; Zn 67: -2.05 -0.27 3.17; O 119: -0.41 0.52 3.76; Ga 21: 0.33 2.07 3.21; O 136: -0.73 3.13 2.14; Zn 50: -3.32 -0.94 -1.91; Ga 25: 3.20 -2.02 -1.15", "atoms": [{"line": "O 1s of atom 87", "is": "the most changed O within 4 Å", "neighbours_(and_how_many_O_each_metal_has)": "Ga at 1.83 Å (4 O), Zn at 1.92 Å (4 O), Zn at 1.92 Å (4 O)", "from_the_defect_Å": 3.45, "in_the_perfect_film": "Ga at 1.87 Å (4 O), Zn at 1.90 Å (3 O), Zn at 2.00 Å (4 O), Zn at 2.38 Å (4 O)", "moved_from_there_Å": 0.21, "initial-state_shift_in_r²SCAN_eV": -0.03, "of_which_the_change_from_the_perfect_film_eV": -0.72, "shift_with_the_hole_eV": {"r²SCAN": 0.05, "LAK": 0.05, "HSE06": 0.03}}, {"line": "Zn 2p of atom 63", "is": "the most changed metal within 4 Å", "neighbours": "O at 1.89, 1.91, 1.98 and 2.38 Å; nearest metal Ga at 2.79 Å", "from_the_defect_Å": 2.49, "in_the_perfect_film": "O at 1.95, 1.96, 2.03 and 2.03 Å; nearest metal Ga at 3.11 Å", "moved_from_there_Å": 0.57, "initial-state_shift_in_r²SCAN_eV": 0.89, "of_which_the_change_from_the_perfect_film_eV": 0.85, "shift_with_the_hole_eV": {"r²SCAN": 0.96, "LAK": 0.93, "HSE06": 1.01}}], "other_atoms_within_4_Å": {"columns": "the atom (and its neighbours), its distance from the defect in Å, its initial-state shift in r²SCAN, and the change in that from the perfect film, in eV", "rows": ["O 130 (Zn3, was InZn3) 2.07 -0.08 0.21", "Zn 43 (4 O, was 5 O) 2.25 0.25 0.53", "Zn 57 (4 O) 2.60 0.14 0.06", "O 76 (Ga2Zn) 3.10 0.76 0.23", "O 137 (Ga2Zn) 3.18 0.74 0.18", "O 98 (Ga2Zn) 3.19 0.34 0.19", "O 152 (GaZn3) 3.26 0.48 0.21", "O 88 (In2Zn2) 3.33 -0.10 -0.21", "Ga 35 (4 O) 3.34 0.27 0.12", "O 114 (InGa2Zn) 3.36 0.30 0.05", "O 105 (GaZn3) 3.42 0.30 0.12", "O 97 (InGaZn) 3.52 0.00 0.17", "Ga 34 (4 O) 3.63 -0.32 0.07", "Zn 39 (4 O, was 3 O) 3.65 0.42 -0.14", "Zn 67 (4 O) 3.79 -0.18 0.08", "O 119 (GaZn2) 3.82 -0.68 0.04", "Ga 21 (4 O) 3.84 -0.23 0.04", "O 136 (Ga2Zn) 3.86 0.04 0.00", "Zn 50 (4 O) 3.94 0.26 0.11", "Ga 25 (4 O) 3.96 0.06 -0.04"]}, "initial-state_shifts_in_r²SCAN_of_the_cell's_89_O": {"mean_change_from_the_perfect_film_of_the_12_within_4_Å_eV": 0.04, "greatest_eV": {"here": 0.93, "at_the_same_sites_in_the_perfect_film": 0.72}, "number_over_+0.8_eV": {"here": 2, "at_the_same_sites_in_the_perfect_film": 0}}, "rough_addition_to_the_shifts_beside_the_defect_if_it_were_alone,_with_no_background_or_free_carriers,_as_a_point_charge_in_the_film's_calculated_static_permittivity_eV": 0.45, "mean_seconds_for_one_hole_on_16_vCPUs,_with_the_last_two_starting_from_r²SCAN's_orbitals": {"the start in PBEsol": 258, "r²SCAN": 404, "LAK": 428, "HSE06": 2528}, "run_times": ["r²SCAN ground state, with core levels and field gradients, in VASP, 2 runs (161 to 162 atoms): 559 to 824 s each on 16 vCPUs (AMD EPYC).", "single points with a core hole in r²SCAN, then LAK, then HSE06, in VASP, 2 runs (161 atoms): 3,599 to 3,640 s each on 16 vCPUs (AMD EPYC, Intel Xeon).", "LAK ground state, with core levels and field gradients, in VASP (161 atoms): 550 s on 16 vCPUs (AMD EPYC).", "HSE06 ground state, with core levels and field gradients, in VASP (161 atoms): 3,000 s on 16 vCPUs (AMD EPYC)."]}